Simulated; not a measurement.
{"formula": "NiMnF6", "space_group": "R-3", "property": "magnetic ground state among collinear orders", "method": {"name": "r²SCAN+U (U = 2.4 eV on Ni and 1.7 eV on Mn)", "program": "dft", "known_error": "On oxides and halides with a U in our tests, it told rightly whether a magnet has a net moment or is an antiferromagnet in 158 of 184, missed measured ordered moments by 0.3 μB on average, and gave an order to 10 of 11 that really have none."}, "notes": ["The moments are spins alone, and a site's is that within a sphere whose radius is about 0.4 of its atom's shortest bond.", "In our tests on five chlorides and bromides, the gap in r²SCAN with a U was up to 1.5 eV too narrow. We have tested no fluoride, whose gap may be several eV too narrow."], "caution": "Some of these results are doubtful; see the notes after them.", "structure": {"cell": {"a": 4.905, "c": 13.206}, "sites": [["Ni", "3a", 0, 0, 0], ["Mn", "3b", 0, 0, 0.5], ["F", "18f", 0.0185, 0.3796, 0.2462]], "relaxed_in": "r²SCAN+U (U = 2.4 eV on Ni and 1.7 eV on Mn)", "starting_structure": "a calculated one from the Materials Cloud three-dimensional crystals database, as copied in the data set Massive Atomic Diversity"}, "values": {"magnetic_order": "ferromagnetic", "kind_of_order_is_decided_in_this_method": true, "net_moment_μB_per_formula_unit": 5.0, "magnetisation_T": 0.64, "site_moments_μB": {"Ni": 1.74, "Mn": 2.56, "F": 0.04}, "list_of_orders": [{"order": "parallel spins", "energy_meV_per_magnetic_atom": 0}, {"order": "spins opposed in 1/6 of the Mn–Ni pairs at 3.59 Å, 1/3 of the Ni–Ni pairs at 4.90 Å and 1/3 of the Mn–Mn pairs at 4.90 Å", "energy_meV_per_magnetic_atom": 2.7}, {"order": "spins opposed in 1/3 of the Mn–Ni pairs at 3.59 Å, 2/3 of the Ni–Ni pairs at 4.90 Å and 2/3 of the Mn–Mn pairs at 4.90 Å", "energy_meV_per_magnetic_atom": 5.8}, {"order": "Mn opposed to Ni (spins opposed in all of the Mn–Ni pairs at 3.59 Å, none of the Ni–Ni pairs at 4.90 Å and none of the Mn–Mn pairs at 4.90 Å)", "energy_meV_per_magnetic_atom": 16.0}]}, "measured": ["Measured: saturation moment per atom 0.569 μB (LiSbF6 type, 4.2 K, magnetization vs 1/H)."], "ground_state": {"method": "r²SCAN+U", "program": "dft", "energy_above_hull_meV_per_atom": 0}, "notes_on_the_results": {"notes": ["By their coarse meshes of k-points, the list's energies can be several meV off.", "The pairs that F bridges at over 140° are Mn–F–Ni at 3.59 Å (141°).", "This is the lowest state found from ten collinear starts. The list's distances and energies, per Ni or Mn atom, are from rougher runs with fewer k-points, on the structure relaxed from parallel spins. With the two compared states relaxed and with the full k-points, the best other state of short period lies 4.9 meV per Ni or Mn atom higher. An order that turns over less often, as with two layers up and two down, lies closer to parallel spins, at +2.2 meV per Ni or Mn atom with the full k-points, but isn't counted as the best other state. The list leaves out further states, from +7.8 up."]}}